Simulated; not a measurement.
{"formula": "K2Hg2(SO3)Cl4", "space_group": "P2_1/m", "property": "Bader charges", "method": {"name": "r²SCAN, with Bader's analysis of the density", "program": "our DFT code", "known_error": "In our tests on over 100 crystals, our DFT code's and VASP's mean charges of an element differed by 0.01 e in the median, and by about 0.3 e at most, in perchlorates, where our DFT code's match a calculation with all the electrons."}, "notes": ["Sites are numbered by element in the order of the structure's list, and are given only where an element's atoms differ by 0.05 e or more.", "A Bader charge is not an oxidation state: in a salt it's usually smaller, and in an alloy it also counts how the atoms share the space.", "Our own script averages the atoms' charges, and gives any maximum of the density on a bond between two like atoms of a non-metal or metalloid to those atoms.", "The values leave out spin–orbit coupling.", "The remaining notes are on the crystal's structure and ground state.", "The gap in r²SCAN is typically 20 to 30% too narrow, by our tests."], "structure": {"cell": {"a": 9.612, "b": 5.997, "c": 10.253, "beta": 110.57}, "sites": [["K", "2e", 0.1014, 0.25, 0.1776], ["K", "2e", 0.628, 0.25, 0.9444], ["Hg", "2e", 0.0857, 0.25, 0.6336], ["Hg", "2e", 0.613, 0.25, 0.4723], ["O", "2e", 0.3521, 0.25, 0.9184], ["O", "4f", 0.1384, 0.0471, 0.9331], ["S", "2e", 0.1905, 0.25, 0.8823], ["Cl", "2e", 0.3382, 0.25, 0.5325], ["Cl", "2e", 0.4793, 0.25, 0.2311], ["Cl", "2e", 0.7769, 0.25, 0.7085], ["Cl", "2e", 0.9185, 0.25, 0.391]], "relaxed_in": "r²SCAN", "starting_structure": "a calculated one from the Materials Project"}, "values": {"mean_charges_e": {"K": 0.89, "Hg": 0.8, "O": -1.41, "S": 3.11, "Cl": -0.57}, "charges_of_unlike_sites_e": {"Hg1": 0.69, "Hg2": 0.9, "Cl1": -0.66, "Cl2": -0.52, "Cl3": -0.55, "Cl4": -0.54}, "mean_basin_volumes_Å3": {"K": 21.1, "Hg": 23.0, "O": 18.4, "S": 6.9, "Cl": 31.3}}, "ground_state": {"method": "r²SCAN", "program": "our DFT code", "energy_above_hull_meV_per_atom": 36, "magnetic_order": "none"}, "run_times": {"this_property": ["Our DFT code, r²SCAN single point with Bader charges (24 atoms, 80 k-points): 33 s on 16 vCPUs (Intel Xeon)."]}}